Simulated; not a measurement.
{"formula": "Pd3AgSb", "space_group": "P2_1/m", "property": "relaxed structure and formation energy", "method": {"name": "r²SCAN", "program": "dft", "known_error": "On compounds other than oxides and halides in our tests, it missed measured formation enthalpies by 0.06 eV per atom and volumes by 1.6% on average. Its competing phases and elements may have used any of our builds. Put on one zero, their energies agreed within 0.13 meV per atom in nine of ten, but about one magnetic run in fifty ended in another state."}, "notes": ["A learned potential took the relaxation's first steps, and DFT finished it. No distortion of lower symmetry was looked for, except any that an order of spins or orbitals brings, so the crystal may be unstable against one.", "The values with spin–orbit coupling rest on a further run, with no atom moved. All the others leave it out.", "The hull is built from a list of measured and predicted phases of these elements, in the same method. Most of those were relaxed by a learned potential and then loosely by DFT, which in a few left the potential's cell as it was.", "In our tests the cohesive energies of 22 transition metals missed by 0.4 eV per atom on average, and a compound carries its elements' errors in proportion.", "The states at the Fermi level are averaged over about 0.1 eV.", "A label such as Pd1 counts that element's sites, in the structure's order.", "The formation energy is relative to fcc Pd (ferromagnetic in r²SCAN, unlike the real metal; the moments lower that metal by about 10 meV per Pd atom), fcc Ag and rhombohedral Sb.", "Our list of phases has no other structure of this formula, so none was compared."], "values": {"formation_energy_eV_per_atom": -0.292, "energy_above_hull_meV_per_atom": 58, "cohesive_energy_eV_per_atom": 3.83, "band_gap_eV": 0.0, "states_at_fermi_level_per_eV_per_atom": 0.34, "unenhanced_sommerfeld_coefficient_mJ_per_K2_per_mol_of_atoms": 0.79, "density_g_per_cm3": 10.98, "volume_Å3_per_atom": 16.6, "magnetic_order": "none", "formation_energy_with_spin_orbit_eV_per_atom": -0.285, "band_gap_with_spin_orbit_eV": 0.0, "states_at_fermi_level_with_spin_orbit_per_eV_per_atom": 0.34, "dimensions_of_bonding": 3, "is_polar": false, "nearest_neighbours_Å": {"Pd–Sb": 2.69, "Ag–Ag": 2.74}, "neighbours": {"Pd1": "3 Sb (1 at 2.74 and 2 at 2.80 Å), 6 Pd at 2.82 to 3.15 Å and 3 Ag (1 at 2.82 and 2 at 2.94 Å)", "Pd2": "3 Sb at 2.78 Å, 4 Ag (2 at 2.83, 1 at 2.95 and 1 at 2.98 Å) and 5 Pd at 2.85 to 3.08 Å [anticuboctahedron]", "Pd3": "4 Sb (1 at 2.69, 2 at 2.85 and 1 at 3.23 Å), 7 Pd at 2.74 to 3.15 Å and 1 Ag at 2.77 Å [anticuboctahedron]", "Ag": "2 Ag at 2.74 Å, 8 Pd at 2.77 to 2.98 Å and 2 Sb at 3.01 Å [anticuboctahedron]", "Sb": "10 Pd (9 at 2.69 to 2.85 and 1 at 3.23 Å) and 2 Ag at 3.01 Å [anticuboctahedron]"}, "lowest_mixture_of_other_formulas": [{"formula": "Pd8Sb3", "space_group": "R-3c", "share_of_atoms": 0.733, "formation_energy_eV_per_atom": -0.45, "structure_is_from": "the Materials Project"}, {"formula": "PdAg3", "space_group": "P4/mmm", "share_of_atoms": 0.267, "formation_energy_eV_per_atom": -0.075, "structure_is_by_analogy": true}], "energy_above_that_mixture_meV_per_atom": 58}, "structure": {"cell": {"a": 5.286, "b": 4.516, "c": 7.293, "beta": 107.51}, "sites": [["Pd", "2e", 0.0335, 0.25, 0.3178], ["Pd", "2e", 0.4559, 0.25, 0.1057], ["Pd", "2e", 0.6515, 0.25, 0.5162], ["Ag", "2e", 0.8729, 0.25, 0.9122], ["Sb", "2e", 0.2873, 0.25, 0.7056]], "relaxed_in": "r²SCAN", "before_relaxation": {"source": "a calculated one from the Alexandria database", "space_group": "P2_1/m", "cell": {"a": 5.3, "b": 4.571, "c": 7.395, "beta": 107.97}, "sites": [["Pd", "2e", 0.0377, 0.25, 0.3164], ["Pd", "2e", 0.4558, 0.25, 0.1041], ["Pd", "2e", 0.6505, 0.25, 0.5119], ["Ag", "2e", 0.8724, 0.25, 0.91], ["Sb", "2e", 0.2857, 0.25, 0.7047]]}}, "notes_on_the_results": {"notes": ["No lower state came from starting with parallel spins."]}, "run_times": {"relaxation_and_ground_state": ["The learned potential PET-MAD, first guess at the structure, which DFT may not use (10 atoms): 21 s on 4 vCPUs (AMD EPYC).", "r²SCAN single point, 2 runs (10 atoms): 8 s (60 k-points, spin-polarised) and 8 s (210 k-points, light settings) on 4 vCPUs (AMD EPYC).", "r²SCAN single point, 3 runs (10 atoms): from 6 s (210 k-points, spin-polarised, light settings) to 9 s (560 k-points) on 16 vCPUs (AMD EPYC), summing to 21 s.", "r²SCAN relaxation, 2 runs (10 atoms): 9 s (240 k-points, 6 steps) and 14 s (560 k-points, 5 steps) on 16 vCPUs (AMD EPYC).", "r²SCAN single point with band energies (10 atoms, 270 k-points, bands at 388 k-points): 10 s on 16 vCPUs (AMD EPYC).", "r²SCAN single point with density of states (10 atoms, 120 k-points, 960-point k-mesh for the density of states): 9 s on 16 vCPUs (AMD EPYC).", "r²SCAN+SOC single point with density of states (10 atoms, 120 k-points, 960-point k-mesh for the density of states): 31 s on 16 vCPUs (AMD EPYC).", "Together these used 28 vCPU-minutes."]}}